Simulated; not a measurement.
{"formula": "RuIr3Ga4", "space_group": "Pmmm", "property": "Mössbauer parameters", "of": {"nucleus": "99Ru"}, "method": {"name": "r²SCAN", "program": "dft", "known_error": "In our tests its isomer shifts missed 11 measured ones by 0.06 mm/s on average, of a range of 1.9."}, "notes": ["The parameters are for atoms at rest. Velocities are for the γ ray of 89.4 keV. The coupling is eQVzz, for the excited level's tabulated quadrupole moment Q of +231 mb (Stone, IAEA, INDC(NDS)-0833, 2021).", "The isomer shift is against Ru metal, from the density at the nucleus by a straight line that is fitted to the measured shifts of 11 sites. Four of those are complex ions, which we calculated in salts of our own choice. We haven't compared this nucleus's calculated couplings with measured ones.", "Spin–orbit coupling is left out, which can move the gradients at and beside Ir. In our tests it moved some heavy elements' by next to nothing, and Bi's in Bi₂Se₃ by over half."], "values": {"sites": {"Ru": {"isomer_shift_mm_per_s": -0.65, "quadrupole_coupling_mm_per_s": -0.36, "Vzz_1e21_V_per_m2": -4.65, "asymmetry": 0.2, "Vzz_axis": "along a"}}}, "structure": {"cell": {"a": 3.019, "b": 4.257, "c": 8.53}, "sites": [["Ru", "1a", 0, 0, 0], ["Ir", "1c", 0, 0, 0.5], ["Ir", "2r", 0, 0.5, 0.2536], ["Ga", "1f", 0.5, 0.5, 0], ["Ga", "1h", 0.5, 0.5, 0.5], ["Ga", "2s", 0.5, 0, 0.2442]], "relaxed_in": "r²SCAN", "starting_structure": "a calculated one from the Alexandria database"}, "ground_state": {"method": "r²SCAN", "program": "dft", "energy_above_hull_meV_per_atom": 6, "magnetic_order": "none"}, "notes_on_the_results": {"notes": ["By Löwdin's projections, Ru's d orbitals hold 7.59 electrons, and dxy + dx²−y² − (dxz + dyz)/2 − dz² is −0.03, with z along the axis of Vzz. These counts move charge from anions to cations, so they compare only between sites with like neighbours, and to about 0.03 electron. A positive imbalance makes Vzz more positive, but uneven p orbitals, which aren't counted, often outweigh it.", "The remaining notes are on the crystal's structure and ground state.", "The crystal lies 6 meV per atom above another structure of this formula, one built by analogy with a form of Sc₄RuIr₃, in space group I4/mmm."]}, "run_times": {"this_property": ["r²SCAN single point with electric field gradients, 2 runs (8 atoms): 12 s (1,650 k-points) and 22 s (3,528 k-points) on 16 vCPUs (AMD EPYC).", "r²SCAN single point (8 atoms, 800 k-points): 39 s on 4 vCPUs (AMD EPYC).", "Together these used 12 vCPU-minutes."]}}